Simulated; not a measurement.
{"formula": "TiPd12Sb3", "space_group": "P4/mmm", "property": "Mössbauer parameters", "of": {"nucleus": "121Sb"}, "method": {"name": "r²SCAN", "program": "dft", "known_error": "In our tests its isomer shifts missed 16 measured ones by 0.5 mm/s on average, and its quadrupole couplings missed 83 measured ones of various elements, three of them Sb's, by 10% in the median."}, "notes": ["The parameters are for atoms at rest. Velocities are for the γ ray of 37.13 keV. The coupling is eQVzz, for the ground level's tabulated quadrupole moment Q of −543 mb (Stone, IAEA, INDC(NDS)-0833, 2021). A site's number counts its element's sites in the structure's order.", "The isomer shift is against InSb, from the density at the nucleus by a straight line that is fitted to the measured shifts of 16 sites. In our tests that line put InSb itself at +0.47 mm/s, and not at zero. How well it ranks similar crystals hasn't been tested.", "Spin–orbit coupling is left out, which can move the gradients at and beside Sb. In our tests it moved some heavy elements' by next to nothing, and Bi's in Bi₂Se₃ by over half."], "caution": "Some of these results are doubtful; see the notes after them.", "values": {"sites": {"Sb1": {"isomer_shift_mm_per_s": 0.69, "quadrupole_coupling_mm_per_s": -0.03}, "Sb2": {"isomer_shift_mm_per_s": 0.74, "quadrupole_coupling_mm_per_s": -0.64, "Vzz_1e21_V_per_m2": 1.45, "asymmetry": 0, "Vzz_axis": "along c"}}, "mean_isomer_shift_mm_per_s": 0.73}, "structure": {"cell": {"a": 3.988, "c": 15.978}, "sites": [["Ti", "1a", 0, 0, 0], ["Pd", "1c", 0.5, 0.5, 0], ["Pd", "1d", 0.5, 0.5, 0.5], ["Pd", "2h", 0.5, 0.5, 0.2455], ["Pd", "4i", 0, 0.5, 0.1169], ["Pd", "4i", 0, 0.5, 0.3726], ["Sb", "1b", 0, 0, 0.5], ["Sb", "2g", 0, 0, 0.2464]], "relaxed_in": "r²SCAN", "starting_structure": "a calculated one from the Alexandria database"}, "ground_state": {"method": "r²SCAN", "program": "dft", "energy_above_hull_meV_per_atom": 58, "magnetic_order": "none"}, "notes_on_the_results": {"notes": ["At Sb1, a coarser mesh of k-points changes the quadrupole coupling by 0.02 mm/s.", "So its gradient, in 10²¹ V/m², isn't given as a value: Vzz = +0.060 along c and η = 0.", "At Sb2, a coarser mesh of k-points changes the quadrupole coupling by 0.04 mm/s.", "By Löwdin's projections, Sb1's valence shell holds 1.61 s and 3.16 p electrons, of which the p orbital along the axis of Vzz holds 1.06 electrons, and the two across it 1.05 each on average; Sb2's valence shell holds 1.62 s and 3.20 p electrons, of which the p orbital along the axis of Vzz holds 1.07 electrons, and the two across it 1.07 each on average. These counts move charge from anions to cations, so they compare only between sites with like neighbours, and to about 0.03 electron. In our tests an imbalance of under 0.2 electron followed the gradient poorly. In a few test crystals an s electron was worth about −19 mm/s of shift, and a p electron +1."]}, "run_times": {"this_property": ["r²SCAN single point with electric field gradients (16 atoms, 726 k-points): 24 s on 16 vCPUs (Intel Xeon).", "r²SCAN single point with electric field gradients (16 atoms, 324 k-points): 51 s on 4 vCPUs (Intel Xeon).", "r²SCAN single point (16 atoms, 864 k-points): 53 s on 16 vCPUs (Intel Xeon).", "Together these used 24 vCPU-minutes."]}}